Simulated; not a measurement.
{"formula": "AgAuF4", "space_group": "Fddd", "property": "orbital make-up of the electronic states", "method": {"name": "r²SCAN, with Löwdin's projections of the states", "program": "our DFT code", "known_error": "In our tests on 61 crystals, our DFT code and VASP agreed within 0.05 eV on a centre and 1 point on a share nine times in ten, but another choice of orbitals often changes a share by 10 to 60% of itself, and typically moves a centre by 0.1 eV, or by 0.3 for an early metal's d and 0.7 for a metal's p."}, "notes": ["Our DFT code projects the states on free atoms' orbitals, made orthogonal by Löwdin's method, and our own script averages over energy, so counts and shares are approximate.", "A shell's centre is the mean energy of the middle 80% of its filled states, over all its element's atoms, and its marks are the means around their 10% and 90% points. Its count includes its share of the bonds, so a formally empty shell has one too.", "What a shell has below the lowest energy that is counted, as in the 2s bands of N, O and F, is left out, so its count can be short.", "Energies are from the valence-band top, and states are counted down to −12 eV. A shell may have gaps between its marks, so its centre is a mean and needn't be a level. Weight in a distant band can pull a mark far out, and the centre too.", "The shares of the highest filled and the lowest empty state are means over any states that are degenerate with them. Those within 0.3 eV can differ, since a flatter band nearby can outweigh that state.", "The rest of the states lies in shells that aren't named, such as most elements' outer s, or in no orbital, as between the atoms. Most metals' empty p shells aren't projected on, so their neighbours' counts and shares take in part of that weight.", "These states are calculated without spin–orbit coupling, which would split Au 5d.", "The remaining notes are on the crystal's structure and ground state.", "r²SCAN puts Cu's and Ag's filled d levels too high, so such a compound's gap is typically 1 to 2 eV too narrow, and can close."], "structure": {"origin_choice": 2, "cell": {"a": 7.063, "b": 9.338, "c": 10.94}, "sites": [["Ag", "8a", 0.125, 0.125, 0.125], ["Au", "8b", 0.125, 0.125, 0.625], ["F", "32h", 0.0781, 0.3621, 0.9954]], "relaxed_in": "r²SCAN", "starting_structure": "a calculated one from the Alexandria database"}, "values": {"filled_shells": {"Ag 4d": {"electrons_per_atom": 9.9, "centre_eV": -0.59, "lower_mark_eV": -1.9, "upper_mark_eV": -0.2}, "Au 5d": {"electrons_per_atom": 8.7, "centre_eV": -3.55, "lower_mark_eV": -6.8, "upper_mark_eV": -1.3}, "F 2p": {"electrons_per_atom": 5.6, "centre_eV": -4.06, "lower_mark_eV": -6.4, "upper_mark_eV": -1.5}}, "shares_within_0.3_eV_of_the_valence_band_top_percent": {"Ag 4d": 80, "F 2p": 17, "Au 5d": 2, "the rest": 1}, "shares_within_0.3_eV_of_the_conduction_band_bottom_percent": {"Au 5d": 49, "F 2p": 45, "Ag 4d": 2, "the rest": 4}, "shares_of_the_highest_filled_state_percent": {"Ag 4d": 71, "F 2p": 22, "Au 5d": 5, "the rest": 3}, "shares_of_the_lowest_empty_state_percent": {"Au 5d": 52, "F 2p": 44, "the rest": 4}}, "ground_state": {"method": "r²SCAN", "program": "our DFT code", "energy_above_hull_meV_per_atom": 41, "magnetic_order": "none"}, "notes_on_the_results": {"notes": ["The remaining notes are on the crystal's structure and ground state.", "The crystal lies 41 meV per atom above another structure of this formula, a measured one (COD 4331391) in space group I4/mcm."]}, "run_times": {"this_property": ["Our DFT code, r²SCAN single point with density of states (12 atoms, 5×5×5 k-mesh, 11×11×11 k-mesh for the density of states): 14 s on 16 vCPUs (AMD EPYC)."]}}